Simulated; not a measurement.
{"title": "First ligand exchange, on amorphous Ta₂O₅ with 4.7 OH per nm²: ZrCp(NMe₂)₃ binds at O–H and loses NMe₂ as HNMe₂", "sort": "first ligand exchange", "process": "Steps of this sort occur in a precursor's half-cycle of atomic layer deposition. These molecules and this surface are one of many combinations that were calculated for comparison, and need not be a working process.", "equation": "O–H* + ZrCp(NMe₂)₃ → O–Zr(C₅H₅)(NMe₂)₂* + HNMe₂", "notation": "A star marks what is bound to the surface. Cp is cyclopentadienyl and NMe₂ is dimethylamido.", "surface": "amorphous Ta₂O₅ with 4.7 OH per nm²", "molecules": ["ZrCp(NMe₂)₃, (cyclopentadienyl)tris(dimethylamido)zirconium", "HNMe₂, dimethylamine"], "series": [{"series": "on several surfaces: ZrCp(NMe₂)₃ binds at X–H and loses NMe₂ as HNMe₂", "what_changes": "the surface", "here": "amorphous Ta₂O₅ with 4.7 OH per nm²"}, {"series": "on amorphous Ta₂O₅ with 4.7 OH per nm²: M(C₅H₅)(NMe₂)₃ binds at O–H and loses NMe₂ as HNMe₂", "what_changes": "the central atom M", "here": "Zr"}, {"series": "on amorphous Ta₂O₅ with 4.7 OH per nm²: a precursor of Zr binds at O–H and loses NMe₂ as HNMe₂", "what_changes": "the rest of the precursor", "here": "ZrCp(NMe₂)₃"}, {"series": "on amorphous Ta₂O₅ with 4.7 OH per nm²: ZrCp(NMe₂)₃ loses one NMe₂ after another, the first as it arrives from the gas", "what_changes": "the number of ligands already lost", "here": 0}], "method": {"slab": "The slab was cut from a glass that the learned potential PET-MAD-S 1.6 quenched from the melt, and that r²SCAN+rVV10 relaxed to zero stress. Its lower part is held, and carries three split water molecules. That potential placed the water, and annealed the slab, and r²SCAN+rVV10 then chose among several forms. This is one patch of 1.3 nm² of one glass, whose sites differ from each other and from other patches'. For this record DFT relaxed all but the 49 held atoms of the slab's 102 (Ta₂₄H₁₂O₆₆), in a periodic cell of 11.13 by 11.42 Å at 92° (1.27 nm²) that is 32.5 Å high.", "dft": "Plane-wave PAW DFT in our DFT code, with a cutoff of 540 eV (around which the plane waves fade out), the Γ point alone, Gaussian smearing of 0.01 eV and a dipole correction. Each gas is one molecule in a box, at the same cutoff. Structures were converged on r²SCAN+rVV10's own forces, to 0.03 eV/Å unless a doubt says otherwise, by our optimiser, in which a learned potential only chooses the next point. Each energy is then a single point with a search for lower electronic states, magnetic ones included. The values in HSE06-D3(BJ), rev-vdW-DF2, RPBE and ωB97M-V are such single points on r²SCAN+rVV10's structures, and not those methods' own minima or saddles. RPBE has no dispersion term, so can put a state that dispersion binds, as it does a large adsorbed molecule, far too high.", "search": "Paths were searched with the potential PET-MAD (PET-MAD-S 1.6, learned from r²SCAN without spin), with D3(BJ) added. From 32 choices of reacting atoms it relaxed 224 poses with the bonds half made, tried to climb from 33 of them to saddles, and drove the bonds from 20 other starts, and found 26 paths, repeats included. The choices were of these sorts: at an OH bonded to one Ta, with that group's own hydrogen; at an OH bonded to two Ta, with that group's own hydrogen; at an OH bonded to one Ta, with the proton of a neighbour, an OH bonded to one Ta; at an OH bonded to one Ta, with the proton of a neighbour, an OH bonded to two Ta; at an OH bonded to two Ta, with the proton of a neighbour, an OH bonded to one Ta; at an OH bonded to two Ta, with that group's own hydrogen, from a start that also touches an O atom bonded to two Ta; at an OH bonded to two Ta, with that group's own hydrogen, from a start that also touches an OH bonded to one Ta; at an OH bonded to one Ta, with that group's own hydrogen, from a start that also touches an OH bonded to two Ta; and 1 more. A second learned potential made 190 further searches for saddles and relaxed 200 poses of the adsorbed gas. One of the lowest paths was then tried in DFT. A lower path, or another reaction altogether, may exist. Any barrier between the gas and the path's start wasn't searched for in DFT.", "zero_point_terms": "They are harmonic, from the vibrations of 13 atoms at and around the reacting bonds, with all the others held. Each is for r²SCAN+rVV10's own states, and needn't suit a method whose value is between others. None is given for a value whose free molecule isn't wholly among those atoms."}, "known_errors": ["This sort of step missed our check against measurements. Against 4 measured apparent activation energies, of silanes with silica's OH and of water with Al–CH₃, with zero-point terms added, r²SCAN+rVV10 was off by 0.27 eV on average (31% of their mean size), and too low in 2. On the same structures the error was 0.26 eV (30%) in HSE06-D3(BJ), 0.28 eV (33%) in rev-vdW-DF2, 0.48 eV (56%) in RPBE. Of 5 differences over 0.3 eV between those cases, r²SCAN+rVV10 had the right sign in 3, and was off by 0.45 eV (55%) on average. One reference was measured in supercritical CO₂, and one is our slope through two measured rates. No barrier of a metal precursor, or on a nitride, was checked. As a rough test of energies, one molecule's ligand exchanges in r²SCAN+rVV10 released this share of a whole cycle's measured heat, which includes the film's condensation: 72% for Al₂O₃.", "In 97 random steps of this kind, searched with one potential, a second search with twice the tries found a path more than 0.1 eV lower, or one with no barrier, in 16, where barriers averaged 0.9 eV. Three slower ones hadn't ended, and neither search can find a mechanism that wasn't among its routes.", "On our structures, mostly of non-metals, VASP's single points repeated 133 of r²SCAN+rVV10's barriers to 0.008 eV on average (1% of their mean size), and 159 reaction energies to 0.012 eV (1%). A finer k-mesh moved such values by under 0.01 eV on average (under 1%), and by 0.17 eV at most.", "Energies are electronic ones, extrapolated to no smearing, with no zero-point, thermal or entropy terms and no spin–orbit coupling. They hold for this slab and coverage, and the slab's size wasn't varied for this case."], "reacting_bonds": {"site_and_mechanism": "at an OH bonded to one Ta, with that group's own hydrogen", "bonds_to_form": ["H99–N124", "Zr103–O82"], "bonds_to_break": ["O82–H99"], "bonds_free_to_break_or_stay": ["Zr103–N124"]}, "outcome": "No barrier was found along this path. DFT followed it downhill to the reacted state. It starts 0.22 eV below the reactants apart, with the gas's nearest atom 2.6 Å from one of the surface's. The gas can also stay whole, as the adsorbed complex, and the barrier from that is unknown. The path's largest rise is from the path's end to the products apart.", "values": [{"quantity": "barrier from the path's start to its end", "definition": "No saddle was found, in r²SCAN+rVV10. The other methods didn't test that.", "eV": {"r²SCAN+rVV10": 0.0}}, {"quantity": "largest rise", "definition": "Each method's own largest rise from one state to a later one, between the reactants and the products, among the states that it calculated, but for the adsorbed complex. In r²SCAN+rVV10 it's from the path's end to the products apart.", "eV": {"r²SCAN+rVV10": 1.01, "HSE06-D3(BJ)": 0.9, "rev-vdW-DF2": 0.85, "RPBE": 0.0, "ωB97M-V": 1.07}, "agreement": "The slab's 4 methods with dispersion span 0.22 eV, or 22% of r²SCAN+rVV10's value.", "zero_point_term_to_add_eV": {"r²SCAN+rVV10": -0.1}}, {"quantity": "adsorption energy", "definition": "The energy of the adsorbed complex less that of the reactants apart. It's negative where the gas binds, before it reacts. Only places near the reacting sites were searched.", "eV": {"r²SCAN+rVV10": -1.52, "HSE06-D3(BJ)": -1.66, "rev-vdW-DF2": -1.31, "RPBE": 0.24, "ωB97M-V": -1.5}, "agreement": "The slab's 4 methods with dispersion agree on the sign, and span 0.35 eV, or 23% of r²SCAN+rVV10's value. RPBE, without dispersion, has the opposite sign to r²SCAN+rVV10."}, {"quantity": "reaction energy", "definition": "The energy of the products apart less that of the reactants apart. It's negative where the step releases energy. The surface after was relaxed from this path's end, and may not be in its lowest form.", "eV": {"r²SCAN+rVV10": -1.84, "HSE06-D3(BJ)": -2.0, "rev-vdW-DF2": -1.68, "RPBE": -1.15, "ωB97M-V": -1.9}, "agreement": "The slab's 4 methods with dispersion agree on the sign, and span 0.32 eV, or 17% of r²SCAN+rVV10's value. RPBE, without dispersion, has the same sign as r²SCAN+rVV10."}, {"quantity": "reaction energy to the lowest product found", "definition": "The same equation's energy, to the lowest product of a separate search over sites and conformers, which a learned potential proposed and DFT relaxed. No path to that product was calculated. This case's series take this value. Its route or site, before it relaxed: at an OH bonded to one Ta, with that group's own hydrogen. In it O82 is bonded to Ta72 and Zr103. It's the lower of the two in r²SCAN+rVV10, but in RPBE the product of the plain reaction energy lies lower.", "eV": {"r²SCAN+rVV10": -1.99, "HSE06-D3(BJ)": -2.13, "rev-vdW-DF2": -1.77, "RPBE": -1.02, "ωB97M-V": -2.04}, "agreement": "The slab's 4 methods with dispersion agree on the sign, and span 0.36 eV, or 18% of r²SCAN+rVV10's value. RPBE, without dispersion, has the same sign as r²SCAN+rVV10."}, {"quantity": "reaction energy before anything leaves", "definition": "The energy of the path's end less that of the reactants apart.", "eV": {"r²SCAN+rVV10": -2.84, "HSE06-D3(BJ)": -2.9, "rev-vdW-DF2": -2.53, "RPBE": -0.78, "ωB97M-V": -2.96}, "agreement": "The slab's 4 methods with dispersion agree on the sign, and span 0.43 eV, or 15% of r²SCAN+rVV10's value. RPBE, without dispersion, has the same sign as r²SCAN+rVV10."}, {"quantity": "desorption energy of what leaves", "definition": "The energy of the products apart less that of the path's end. It includes the surface's relaxation afterwards, and no barrier to it was searched for.", "eV": {"r²SCAN+rVV10": 1.01, "HSE06-D3(BJ)": 0.9, "rev-vdW-DF2": 0.85, "RPBE": -0.38, "ωB97M-V": 1.07}, "agreement": "The slab's 4 methods with dispersion agree on the sign, and span 0.22 eV, or 22% of r²SCAN+rVV10's value. RPBE, without dispersion, has the opposite sign to r²SCAN+rVV10.", "zero_point_term_to_add_eV": {"r²SCAN+rVV10": -0.1}}], "states": {"about": "All of these are r²SCAN+rVV10's, unless a key names another method. An atom's number is its place in the cell, and a bonded neighbour is any atom within about 1.3 times the sum of the covalent radii, which at a saddle can be a mere contact. Energies count from the surface before the step, with any arriving gas far away. Stiff vibrations are the harmonic ones above 1300 cm⁻¹, of the atoms around the reacting bonds alone. A slab's gap and edges are those of the whole thin slab at its k-points, surface states and underside included, so they aren't the material's own. Where a molecule has no bound empty level, its LUMO is a state of its box. The dipole is the whole cell's, and is positive where its positive end is on top.", "in_order": [{"state": "the surface before the step", "is": "a minimum", "lengths_Å": {"O82–H99": 0.96}, "stiff_vibrations_per_cm": [3861], "bonded_neighbours_Å": {"O82": "H99 0.96, Ta72 1.89", "H99": "O82 0.96"}, "bader_charges_e": {"O82": -1.19, "H99": 0.62}, "gap_eV": {"r²SCAN+rVV10": 3.77, "HSE06-D3(BJ)": 4.87}, "band_edges_from_the_vacuum_eV": {"r²SCAN+rVV10": {"highest_filled": -6.63, "lowest_empty": -2.87}, "HSE06-D3(BJ)": {"highest_filled": -7.41, "lowest_empty": -2.54}}, "dipole_e_Å": 0.37}, {"state": "the arriving gas", "is": "a molecule of ZrC₁₁H₂₃N₃", "lengths_Å": {"Zr103–N124": 2.07}, "bonded_neighbours_Å": {"Zr103": "N133 2.06, N115 2.06, N124 2.07, C107 2.54, C108 2.56, C106 2.57, C105 2.59, C104 2.59", "N124": "C123 1.44, C125 1.45, Zr103 2.07"}, "bader_charges_e": {"Zr103": 2.31, "N124": -1.25}, "homo_lumo_gap_eV": {"r²SCAN+rVV10": 3.54, "HSE06-D3(BJ)": 4.41}}, {"state": "the adsorbed complex", "is": "a minimum off the path, the lowest that was found with the gas whole, which may lie at another site", "energy_eV": -1.52, "lengths_Å": {"Zr103–N124": 2.09, "N115–H95": 1.77, "N124–H96": 1.78}, "bonded_neighbours_Å": {"H95": "O94 0.99", "H96": "O79 0.99", "Zr103": "N133 2.05, N124 2.09, N115 2.11, C108 2.50, C107 2.50, C106 2.55, C104 2.55, C105 2.59", "N115": "C116 1.46, C114 1.47, Zr103 2.11", "N124": "C125 1.46, C123 1.46, Zr103 2.09"}, "bader_charges_e": {"H95": 0.61, "H96": 0.61, "Zr103": 2.31, "N115": -1.26, "N124": -1.25, "sum over the atoms from the gas": 0.16}, "gap_eV": {"r²SCAN+rVV10": 2.92, "HSE06-D3(BJ)": 3.82}, "dipole_e_Å": 0.96}, {"state": "the path's start", "is": "no minimum, but the point from which DFT's free relaxation began, as the potential's search placed it", "energy_eV": -0.22, "lengths_Å": {"H99–N124": 3.22, "Zr103–O82": 5.12, "O82–H99": 0.96, "Zr103–N124": 2.08}}, {"state": "the path's end", "is": "a minimum", "energy_eV": -2.84, "lengths_Å": {"H99–N124": 1.02, "Zr103–O82": 2.17, "O82–H99": 2.44, "Zr103–N124": 2.42}, "bonded_neighbours_Å": {"O82": "Ta72 1.81, Zr103 2.17", "H99": "N124 1.02", "Zr103": "N133 2.08, N115 2.09, N124 2.42, O82 2.17, C106 2.52, C105 2.54, C107 2.55, C104 2.58, C108 2.59", "N124": "H99 1.02, C125 1.47, C123 1.48, Zr103 2.42"}, "bader_charges_e": {"O82": -1.19, "H99": 0.38, "Zr103": 2.37, "N124": -1.09}, "gap_eV": {"r²SCAN+rVV10": 1.86, "HSE06-D3(BJ)": 2.73}, "dipole_e_Å": 0.49}, {"state": "the surface after the step", "is": "a minimum", "lengths_Å": {"Zr103–O82": 2.05}, "bonded_neighbours_Å": {"O82": "Ta72 1.83, Zr103 2.05", "Zr103": "N115 2.03, N133 2.04, O82 2.05, C106 2.52, C107 2.53, C105 2.55, C108 2.58, C104 2.60, C114 2.80"}, "bader_charges_e": {"O82": -1.21, "Zr103": 2.34}, "gap_eV": {"r²SCAN+rVV10": 2.62, "HSE06-D3(BJ)": 3.5}, "band_edges_from_the_vacuum_eV": {"r²SCAN+rVV10": {"highest_filled": -4.92, "lowest_empty": -2.3}, "HSE06-D3(BJ)": {"highest_filled": -5.5, "lowest_empty": -2.0}}, "dipole_e_Å": 0.77}, {"state": "the leaving gas", "is": "a molecule of C₂H₇N", "lengths_Å": {"H99–N124": 1.01}, "bonded_neighbours_Å": {"H99": "N124 1.01", "N124": "H99 1.01, C123 1.45, C125 1.45"}, "bader_charges_e": {"H99": 0.34, "N124": -1.03}, "homo_lumo_gap_eV": {"r²SCAN+rVV10": 5.15, "HSE06-D3(BJ)": 5.61}}]}, "structures": {"about": "Positions in Å of the reacting groups and the atoms that hold them, with the vacuum along +z. The slab is periodic in its plane, so two bonded atoms may be printed a cell apart. The minima and saddles are r²SCAN+rVV10's.", "the path's start": "Ta72 8.03 3.80 15.90; O82 8.56 4.28 17.64; H99 8.62 3.76 18.45; Zr103 8.70 4.68 22.74; C104 7.47 6.89 22.20; C105 6.68 6.24 23.18; C106 6.16 5.06 22.61; C107 6.64 4.97 21.28; C108 7.44 6.11 21.03; H109 8.01 7.81 22.33; H110 6.51 6.58 24.19; H111 5.53 4.34 23.11; H112 6.41 4.18 20.58; H113 7.94 6.32 20.10; C114 11.09 5.20 24.38; N115 9.77 5.77 24.12; C116 9.60 6.98 24.89; H117 11.90 5.89 24.10; H118 11.22 4.95 25.44; H119 11.23 4.28 23.81; H120 10.37 7.73 24.66; H121 9.66 6.78 25.97; H122 8.62 7.43 24.70; C123 10.53 2.76 20.96; N124 10.08 4.08 21.31; C125 10.78 5.10 20.56; H126 10.38 2.52 19.89; H127 11.61 2.63 21.15; H128 10.00 2.00 21.54; H129 11.87 5.04 20.72; H130 10.61 5.03 19.47; H131 10.47 6.10 20.87; C132 8.60 2.59 25.12; N133 8.33 2.92 23.74; C134 7.54 1.89 23.10; H135 9.16 1.65 25.21; H136 7.67 2.47 25.70; H137 9.18 3.38 25.60; H138 8.07 0.92 23.09; H139 6.58 1.73 23.60; H140 7.33 2.15 22.05", "the path's end": "Ta72 8.00 3.81 15.94; O82 8.48 4.31 17.61; H99 10.15 5.99 16.98; Zr103 8.49 5.66 19.30; C104 7.91 8.17 19.12; C105 7.14 7.63 20.18; C106 6.22 6.71 19.62; C107 6.42 6.69 18.22; C108 7.47 7.59 17.91; H109 8.71 8.89 19.23; H110 7.24 7.86 21.23; H111 5.49 6.13 20.16; H112 5.87 6.08 17.52; H113 7.89 7.76 16.93; C114 10.46 5.01 21.54; N115 9.75 6.12 20.91; C116 10.09 7.34 21.59; H117 11.55 5.17 21.51; H118 10.17 4.92 22.59; H119 10.24 4.07 21.04; H120 11.18 7.52 21.58; H121 9.81 7.30 22.66; H122 9.61 8.21 21.15; C123 11.44 5.11 18.25; N124 10.43 6.14 17.94; C125 11.04 7.48 18.00; H126 12.24 5.11 17.51; H127 11.85 5.32 19.24; H128 10.97 4.13 18.27; H129 11.22 7.74 19.04; H130 11.98 7.52 17.44; H131 10.35 8.21 17.56; C132 7.27 4.19 21.66; N133 7.71 4.00 20.29; C134 7.27 2.71 19.81; H135 7.68 3.40 22.32; H136 6.17 4.13 21.74; H137 7.59 5.15 22.06; H138 7.63 1.91 20.47; H139 6.17 2.63 19.79; H140 7.64 2.50 18.81"}, "run_times": ["search for the step's paths with the learned potential PET-MAD and D3(BJ) (140 atoms): 9,774 s on 16 vCPUs (AMD EPYC).", "first guesses at the step's saddles with the learned potential PET-MAD and D3(BJ) (140 atoms): 742 s on 16 vCPUs (AMD EPYC).", "searches for saddles and their ends with a learned potential, and not DFT, 3 runs (140 atoms): 21 to 322 s each on one shared H100.", "turning groups about their bonds, with no energies: 4 s on 4 vCPUs (AMD EPYC).", "relaxations with a learned potential, and not DFT, 2 runs (130 to 140 atoms): 55 to 59 s each on one shared H100.", "checks of the proposed structures with the learned potential PET-MAD and D3(BJ), 2 runs (140 atoms): 115 to 591 s each on 8 vCPUs (AMD EPYC).", "r²SCAN+rVV10 relaxation in our DFT code, with the learned potential PET-MAD choosing the steps, 11 runs (102 to 140 atoms): 83 to 610 s each on 16 vCPUs (AMD EPYC, Intel Xeon).", "r²SCAN+rVV10 single point in our DFT code, with a search for lower electronic states, 13 runs (102 to 140 atoms): 117 to 304 s each on 16 vCPUs (AMD EPYC, AMD EPYC 9R45, Intel Xeon, Intel Xeon 6975P-C).", "r²SCAN+rVV10 relaxation of a molecule in our DFT code, with the learned potential PET-MAD choosing the steps (38 atoms): 38 s on 16 vCPUs (AMD EPYC).", "r²SCAN+rVV10 single point of a molecule in our DFT code, with a search for lower electronic states (38 atoms): 39 s on 16 vCPUs (AMD EPYC).", "r²SCAN+rVV10 search for saddles and their ends in our DFT code, with the learned potential PET-MAD choosing the steps (140 atoms): 311 s on 16 vCPUs (AMD EPYC).", "search for the lowest product with the learned potential PET-MAD and D3(BJ) (140 atoms): 1,187 s on 16 vCPUs (AMD EPYC).", "r²SCAN+rVV10 relaxation of a molecule in our DFT code, with the learned potential PET-MAD choosing the steps, 2 runs (10 atoms): 21 to 34 s each on 8 vCPUs (AMD EPYC, Intel Xeon).", "r²SCAN+rVV10 single point of a molecule in our DFT code, with a search for lower electronic states, 2 runs (10 atoms): 19 to 33 s each on 8 vCPUs (AMD EPYC, Intel Xeon).", "rev-vdW-DF2 single point in our DFT code, with a search for lower electronic states, 2 runs (102 to 130 atoms): 86 to 154 s each on 16 vCPUs (AMD EPYC, Intel Xeon).", "RPBE single point in our DFT code, with a search for lower electronic states, 2 runs (102 to 130 atoms): 87 to 260 s each on 16 vCPUs (Intel Xeon).", "HSE06-D3(BJ) single point in our DFT code, with a search for lower electronic states, 2 runs (102 to 130 atoms): 583 to 922 s each on 16 vCPUs (AMD EPYC, Intel Xeon).", "ωB97M-V single point in our DFT code, with a search for lower electronic states, 2 runs (102 to 130 atoms): 2,367 to 3,482 s each on 16 vCPUs (Intel Xeon).", "rev-vdW-DF2 single point of a molecule in our DFT code, with a search for lower electronic states (38 atoms): 43 s on 16 vCPUs (Intel Xeon).", "RPBE single point of a molecule in our DFT code, with a search for lower electronic states (38 atoms): 23 s on 16 vCPUs (Intel Xeon).", "HSE06-D3(BJ) single point of a molecule in our DFT code, with a search for lower electronic states (38 atoms): 10 s on one H200.", "ωB97M-V single point of a molecule in our DFT code, with a search for lower electronic states (38 atoms): 20 s on one H200.", "rev-vdW-DF2 single point of a molecule in our DFT code, with a search for lower electronic states (10 atoms): 15 s on 8 vCPUs (AMD EPYC).", "RPBE single point of a molecule in our DFT code, with a search for lower electronic states (10 atoms): 8 s on 8 vCPUs (AMD EPYC).", "HSE06-D3(BJ) single point of a molecule in our DFT code, with a search for lower electronic states (10 atoms): 19 s on 8 vCPUs (AMD EPYC).", "ωB97M-V single point of a molecule in our DFT code, with a search for lower electronic states (10 atoms): 45 s on 8 vCPUs (AMD EPYC).", "rev-vdW-DF2 single points on 3 structures in our DFT code, with a search for lower electronic states (140 atoms): 604 s on 16 vCPUs (Intel Xeon).", "RPBE single points on 3 structures in our DFT code, with a search for lower electronic states (140 atoms): 198 s on 16 vCPUs (AMD EPYC).", "HSE06-D3(BJ) single points on 3 structures in our DFT code, with a search for lower electronic states (140 atoms): 1,530 s on 16 vCPUs (AMD EPYC).", "ωB97M-V single points on 3 structures in our DFT code, with a search for lower electronic states (140 atoms): 13,645 s on 16 vCPUs (Intel Xeon).", "r²SCAN+rVV10 force constants by finite differences in our DFT code, 5 runs (38 to 140 atoms): 263 to 1,838 s each on 16 vCPUs (AMD EPYC, Intel Xeon).", "r²SCAN+rVV10 force constants by finite differences in our DFT code (10 atoms): 179 s on 8 vCPUs (AMD EPYC)."]}